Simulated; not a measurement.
{"formula": "La4Co2Sn5", "space_group": "C2/m", "property": "surface energy and work function", "of": {"face": "(2 0 -1)", "termination": "half a plane of Sn, with La at 0.38 Å beneath it as cut"}, "method": {"name": "r²SCAN on a slab", "program": "dft", "known_error": "In our r²SCAN tests on four faces of Fe and Ni, work functions were 0.25 to 1.0 eV too low, and Fe's mean surface energy matched measurement; other magnets' are untested."}, "notes": ["The slab was started in the crystal's magnetic order, and no other was tried at the face.", "The surface stress is rough: in our test on one face of a metal, it went from 0.8 to 1.9 N/m with the mesh and the thickness.", "The moments are sizes, for each element's outermost atoms, however deep those lie. Each is within a sphere whose radius is about 0.4 of its atom's shortest bond, so a change in that bond at the face changes the value by that alone.", "The cut leaves half of one plane on each side, and a face that ends in a whole plane can have very different values.", "The cut breaks 17.3 La–Sn (3.40 to 3.75 Å), 9.9 La–La (4.07 Å), 4.9 Sn–Sn (3.34 Å) and 2.5 Co–Sn (2.61 Å) bonds per nm², for the two new faces together.", "The slab is bare and stoichiometric. A learned potential (PET-OMat) chose its cut and starting positions, from which r²SCAN relaxed it. A reconstruction may have been missed, and no other thickness was tried.", "The values leave out spin–orbit coupling.", "The remaining notes are on the crystal's structure and ground state.", "r²SCAN puts the magnetic metals Cr, Fe and Co too low in energy beside many of their compounds, so one that has been made can seem unstable, most of all where that element is among its competing phases.", "r²SCAN can give a metal moments that are too large, or that the real one lacks, and can choose the wrong order."], "values": {"surface_energy_J_per_m2": 0.82, "work_function_eV": 2.65, "tensile_surface_stress_averaged_over_directions_N_per_m": 0.5, "outer_atoms_move_out_from_slab_middle_A": {"Sn": -0.28}, "moment_within_spheres_of_topmost_atoms_μB": {"Co": 1.65}, "their_moment_within_spheres_in_the_crystal_μB": {"Co": 1.67}}, "structure": {"cell": {"a": 14.589, "b": 4.675, "c": 11.191, "beta": 129.34}, "sites": [["La", "4i", 0.0647, 0, 0.725], ["La", "4i", 0.3338, 0, 0.7193], ["Co", "4i", 0.2272, 0, 0.1432], ["Sn", "2a", 0, 0, 0], ["Sn", "4i", 0.3484, 0, 0.0237], ["Sn", "4i", 0.3752, 0, 0.4464]], "relaxed_in": "r²SCAN", "starting_structure": "a calculated one from the Materials Project", "slab": {"atoms": 88, "thickness_A": 14.6, "surface_cell": {"a": 9.35, "b": 17.31, "gamma": 90.0}}}, "ground_state": {"method": "r²SCAN", "program": "dft", "energy_above_hull_meV_per_atom": 52, "magnetic_order": "antiferromagnetic"}, "notes_on_the_results": {"notes": ["Another cut of this face gives 0.85 J/m², as the mean of its two sides."]}, "run_times": {"this_property": ["The learned potential PET-OMat, first guess at the structure, which DFT may not use (22 atoms): 9 s on 4 vCPUs (AMD EPYC).", "The learned potential PET-OMat, screening and relaxations of candidate slabs, 3 runs (at most 96 atoms): from 46 s (1 face) to 7.8 min (14 faces) on 16 vCPUs (AMD EPYC), summing to 10 min.", "r²SCAN relaxation in a fixed cell, 3 runs (spin-polarised, cell with vacuum): from 4.9 min (44 atoms, 24 k-points, 5 steps) to 7.2 min (22 atoms, 64 k-points, 6 steps) on 16 vCPUs, summing to 17 min.", "r²SCAN relaxation in a fixed cell (88 atoms, 12 k-points, spin-polarised, cell with vacuum, 6 steps): 14 min on 32 vCPUs (AMD EPYC).", "r²SCAN single point, 5 runs (spin-polarised): from 1.9 min (22 atoms, 432 k-points) to 7.7 min (44 atoms, 216 k-points) on 16 vCPUs, summing to 24 min.", "r²SCAN single point, 2 runs (spin-polarised): 12 s (22 atoms, 432 k-points) and 18 s (44 atoms, 48 k-points, cell with vacuum) on one H100 GPU.", "r²SCAN single point (88 atoms, 24 k-points, spin-polarised, cell with vacuum): 7.6 min on 32 vCPUs (AMD EPYC).", "Together these used 25 vCPU-hours and 29 s of an H100.", "These runs were for 4 cuts of its faces together."]}}